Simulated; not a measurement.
{"formula": "ZrTaMoIr", "space_group": "F-43m", "property": "Mössbauer parameters", "of": {"nucleus": "193Ir"}, "method": {"name": "r²SCAN", "program": "dft", "known_error": "In our tests its isomer shifts missed 7 measured ones by 0.12 mm/s on average, of a range of 2.5, but none was in an alloy."}, "notes": ["The parameters are for atoms at rest. They are calculated with harder PAW data than usual. Velocities are for the γ ray of 73 keV.", "The isomer shift is against Ir metal, from the density at the nucleus by a straight line that is fitted to the measured shifts of 7 sites. So few sites make the known error itself unsure, and five of them are complex ions, which we calculated in salts of our own choice.", "The values leave out spin–orbit coupling."], "structure": {"cell": {"a": 6.479}, "sites": [["Zr", "4a", 0, 0, 0], ["Ta", "4b", 0.5, 0.5, 0.5], ["Mo", "4c", 0.25, 0.25, 0.25], ["Ir", "4d", 0.75, 0.75, 0.75]], "relaxed_in": "r²SCAN", "starting_structure": "a calculated one from the Alexandria database"}, "values": {"sites": {"Ir": {"isomer_shift_mm_per_s": 1.32, "quadrupole_splitting_mm_per_s": 0}}}, "ground_state": {"method": "r²SCAN", "program": "dft", "energy_above_hull_meV_per_atom": 45, "magnetic_order": "none"}, "notes_on_the_results": {"notes": ["By Löwdin's projections, Ir's d orbitals hold 7.85 electrons. These counts move charge from anions to cations, so they compare only between sites with like neighbours, and to about 0.03 electron."]}, "run_times": {"this_property": ["r²SCAN single point with electric field gradients, 2 runs (4 atoms, 800 eV cutoff): 50 s (18×18×18 k-mesh) and 1.9 min (25×25×25 k-mesh) on 4 vCPUs (AMD EPYC).", "r²SCAN single point (4 atoms, 15×15×15 k-mesh): 12 s on 4 vCPUs (AMD EPYC).", "Together these used 12 vCPU-minutes."]}}